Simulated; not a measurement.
{"formula": "Ca3IrCu2", "space_group": "Pnma", "property": "electric field gradients and quadrupole couplings", "method": {"name": "r²SCAN", "program": "dft", "known_error": "These runs use's own PAW data, which differ from the ground state's."}, "notes": ["The gradients are for atoms at rest. Vzz is the tensor's principal value of largest size. A coupling is the size of eQVzz/h, for the isotope's tabulated quadrupole moment Q (Stone, IAEA, INDC(NDS)-0833, 2021). A site's number counts its element's sites in the structure's order.", "Spin–orbit coupling is left out, which can move the gradients at and beside Ir. In our tests it moved some heavy elements' by next to nothing, and Bi's in Bi₂Se₃ by over half."], "values": {"sites": {"Ca1": {"Vzz_1e21_V_per_m2": -2.29, "asymmetry": 0.34, "isotope": "43Ca", "quadrupole_coupling_size_MHz": 2.26, "highest_NQR_line_MHz": 0.479}, "Ca2": {"Vzz_1e21_V_per_m2": 2.41, "asymmetry": 0.64, "isotope": "43Ca", "quadrupole_coupling_size_MHz": 2.38, "highest_NQR_line_MHz": 0.488}, "Ca3": {"Vzz_1e21_V_per_m2": 3.21, "asymmetry": 0.63, "isotope": "43Ca", "quadrupole_coupling_size_MHz": 3.17, "highest_NQR_line_MHz": 0.652}, "Ir": {"Vzz_1e21_V_per_m2": 11.4, "asymmetry": 0.26, "Vzz_axis": "at 89° to its shortest bond (to Cu)", "isotope": "191Ir", "quadrupole_coupling_size_MHz": 225, "highest_NQR_line_MHz": 114}, "Cu1": {"Vzz_1e21_V_per_m2": -3.62, "asymmetry": 0.27, "isotope": "63Cu", "quadrupole_coupling_size_MHz": 19.3, "highest_NQR_line_MHz": 9.76}, "Cu2": {"Vzz_1e21_V_per_m2": -4.39, "asymmetry": 0.42, "isotope": "63Cu", "quadrupole_coupling_size_MHz": 23.4, "highest_NQR_line_MHz": 12.0}}}, "structure": {"cell": {"a": 11.582, "b": 4.212, "c": 11.747}, "sites": [["Ca", "4c", 0.0559, 0.25, 0.1251], ["Ca", "4c", 0.2167, 0.25, 0.7927], ["Ca", "4c", 0.3866, 0.25, 0.0491], ["Ir", "4c", 0.1261, 0.25, 0.3659], ["Cu", "4c", 0.2985, 0.25, 0.4853], ["Cu", "4c", 0.4724, 0.25, 0.8116]], "relaxed_in": "r²SCAN", "starting_structure": "a calculated one from the Alexandria database"}, "ground_state": {"method": "r²SCAN", "program": "dft", "energy_above_hull_meV_per_atom": 52, "magnetic_order": "none"}, "notes_on_the_results": {"notes": ["By Löwdin's projections in the DFT code, Ir's d orbitals hold 8.42 electrons, and dxy + dx²−y² − (dxz + dyz)/2 − dz² is −0.11, with z along the axis of Vzz. These counts move charge from anions to cations, so they compare only between sites with like neighbours, and to about 0.03 electron. A positive imbalance makes Vzz more positive, but uneven p orbitals, which aren't counted, often outweigh it.", "The gradient at Ir is less sure than the known error says.", "At Ca1, Ca2, Ca3, Cu1 and Cu2, a coarser mesh of k-points may change the gradient by up to a quarter, or by 0.04 × 10²¹ V/m² where it is small."]}, "run_times": {"this_property": ["r²SCAN single point with electric field gradients (24 atoms, 320 k-points): 2.2 min on 16 vCPUs (Intel Xeon).", "r²SCAN single point with electric field gradients on a coarser k-mesh as a check (24 atoms, 144 k-points): 2.3 min on 4 vCPUs (Intel Xeon).", "r²SCAN single point (24 atoms, 144 k-points): 2.8 min on 16 vCPUs (Intel Xeon).", "Together these used 89 vCPU-minutes."]}}